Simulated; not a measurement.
{"formula": "BiGaO3", "space_group": "Pcca", "property": "surface energy and band edges", "of": {"face": "(0 0 1)", "termination": "half a plane of O, with Ga at 1.07 Å beneath it as cut"}, "method": {"name": "r²SCAN on a slab, with HSE06 for the band edges that are marked so", "program": "dft", "known_error": "In our tests on ten faces, ionisation energies were on average 0.4 eV off in HSE06 and 0.8 in r²SCAN, and up to 1.1 and 1.7 too low (MgO), and seven faces' affinities 0.3 and 0.4 eV off on average, and up to 0.9 and 1.2; the surface energy is untested."}, "notes": ["The cut leaves half of one plane on each side, and a face that ends in a whole plane can have very different values.", "The cut breaks 7.2 Ga–O (1.87 Å) bonds per nm², besides 7.2 Bi–O (2.69 Å) contacts, for the two new faces together.", "The slab is bare and stoichiometric. A learned potential (PET-OMat) chose its cut and starting positions, from which r²SCAN relaxed it, with its middle held. A reconstruction may have been missed.", "The remaining notes are on the crystal's structure and ground state.", "The measured crystal that matches it was made under high pressure, and may be only metastable at normal pressure.", "With spin–orbit coupling a gap in r²SCAN is usually too narrow, so it needn't be nearer the real one than the gap without."], "caution": "The crystal's structure or ground state is in some doubt; see the notes after the results.", "values": {"surface_energy_J_per_m2": 0.66, "ionisation_energy_eV": 6.58, "electron_affinity_eV": 4.18, "ionisation_energy_hse06_eV": 7.08, "electron_affinity_hse06_eV": 3.97, "gap_at_face_eV": 2.4, "tensile_surface_stress_averaged_over_directions_N_per_m": 1.0, "outer_atoms_move_out_from_slab_middle_A": {"O": -0.14}}, "structure": {"cell": {"a": 5.432, "b": 5.141, "c": 9.967}, "sites": [["Bi", "4d", 0.25, 0, 0.1106], ["Ga", "4e", 0.25, 0.5, 0.3574], ["O", "4c", 0, 0.3625, 0.25], ["O", "8f", 0.0972, 0.2311, 0.9479]], "relaxed_in": "r²SCAN", "starting_structure": "a measured one from the Crystallography Open Database", "slab": {"atoms": 60, "thickness_A": 29.9, "surface_cell": {"a": 5.14, "b": 5.43, "gamma": 90.0}}}, "ground_state": {"method": "r²SCAN", "program": "dft", "energy_above_hull_meV_per_atom": 16, "magnetic_order": "none"}, "notes_on_the_results": {"notes": ["Relaxing forms new Ga–O bonds of 1.98 Å in place of severed ones.", "The values leave out spin–orbit coupling, which takes the crystal's gap from 2.40 to 2.21 eV, and can move both band edges.", "The remaining notes are on the crystal's structure and ground state.", "Only estimates put some other structures of this formula higher, so one may still be lower. They rest partly on a stored DFT result in the DFT code's r²SCAN+rVV10, shifted by a fit to the scale of the DFT code's r²SCAN, and partly on a structure that a learned potential relaxed, and DFT didn't.", "Without spin–orbit coupling, a wide gap in r²SCAN of an oxide of Bi is typically within about 10% of the measured edge of absorption."]}, "run_times": {"this_property": ["The learned potential PET-OMat, first guess at the structure, which DFT may not use (20 atoms): 13 s on 4 vCPUs (AMD EPYC).", "The learned potential PET-OMat, screening and relaxations of candidate slabs, 3 runs (at most 128 atoms): from 84 s (1 face) to 5.5 min (12 faces) on 16 vCPUs, summing to 8.4 min.", "r²SCAN relaxation in a fixed cell, 6 runs (cell with vacuum): from 2.4 min (60 atoms, 6 k-points, 7 steps) to 13 min (120 atoms, 4 k-points, 9 steps) on 16 vCPUs, summing to 50 min.", "r²SCAN single point, 7 runs (cell with vacuum): from 34 s (40 atoms, 16 k-points) to 3.9 min (120 atoms, 6 k-points) on 16 vCPUs, summing to 11 min.", "r²SCAN single point, 5 runs: from 12 s (20 atoms, 48 k-points) to 65 s (60 atoms, 3 k-points, cell with vacuum) on 4 vCPUs (Intel Xeon), summing to 3.1 min.", "r²SCAN single point with band energies, 3 runs (cell with vacuum): from 3.4 min (100 atoms, 8 k-points, bands at 18 k-points) to 5.8 min (120 atoms, 6 k-points, bands at 12 k-points) on 16 vCPUs (AMD EPYC), summing to 14 min.", "r²SCAN single point with band energies, 2 runs (20 atoms, bands at 1 k-point): 16 s (32 k-points) and 23 s (54 k-points) on 4 vCPUs.", "HSE06 single point with band energies (20 atoms, 54 k-points, bands at 2 k-points): 2.1 min on 16 vCPUs (Intel Xeon).", "HSE06 single point, 2 runs (cell with vacuum): 2.8 min (40 atoms, 9 k-points) and 20 min (60 atoms, 3 k-points) on 16 vCPUs (AMD EPYC).", "HSE06 single point (80 atoms, 4 k-points, cell with vacuum): 37 min on 32 vCPUs (Intel Xeon).", "Together these used 49 vCPU-hours.", "These runs were for 3 cuts of its faces together."]}}